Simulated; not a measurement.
{"formula": "Ag2O3", "space_group": "Fdd2", "property": "point defect", "of": {"defect": "Ag vacancy"}, "method": {"name": "r²SCAN supercell at one k-point, searched from several starting structures in PBEsol, corrected for its size, and set against HSE06's band edges", "program": "VASP 6.6.1, with our DFT code for the band edges and the permittivity, and pydefect 0.10.1 for the correction"}, "notes": ["Charges from +3 to −3 were calculated, in a supercell of 80 atoms whose images lie 10.5 Å apart. There, at one mean-value k-point, away from Γ, VASP relaxed 53 defect structures with PBEsol, and then, with r²SCAN, the best at each charge that the defect held. A relaxation stops, often at its first step in the second functional, once it is predicted to gain under 4 meV more in the first or 8 meV in the second, and that gain is counted. One that runs out of steps may have up to 50 meV left. The size correction (after Kumagai and Oba) uses a static permittivity of 9.2 to 15.6 by axis.", "The remaining notes are on the crystal's structure and ground state.", "In our tests on oxides and fluorides of Cu or Ag that is beyond divalent, the gap in r²SCAN was typically 45 to 65% narrower than HSE06's, which may itself be too wide."], "caution": "Some of these results are doubtful; see the notes after them.", "structure": {"cell": {"a": 10.495, "b": 12.902, "c": 3.695}, "sites": [["Ag", "16b", 0.1175, 0.2035, 0], ["O", "8a", 0, 0, 0.0864], ["O", "16b", 0.0173, 0.3323, 0.1199]], "relaxed_in": "r²SCAN", "starting_structure": "a measured one from the Crystallography Open Database"}, "values": {"host_band_gap_eV": 1.75, "stable_charges": [2, 1, -1], "transition_levels": [{"charges": "+2/+1", "above_valence_band_eV": 0.19, "below_conduction_band_eV": 1.56}, {"charges": "+1/-1", "above_valence_band_eV": 1.54, "below_conduction_band_eV": 0.21}], "formation_energy_with_fermi_level_at_valence_band_top_eV": {"+2": 0.84, "+1": 1.03, "-1": 4.11, "-2": 6.03}, "formation_energy_with_fermi_level_in_mid_gap_eV": 1.91, "growth_for_these_energies": {"chemical_potentials_from_elements_at_0_K_eV": {"Ag": -0.31}, "in_equilibrium_with": ["the phases into which the crystal would decompose, in its place", "solid AgO from the Materials Project"]}, "unpaired_electrons": {"+2": 1, "+1": 0, "-1": 0}, "capture_of_a_carrier": {"charge_before": 2, "captures": "electron", "zero_phonon_line_eV": 1.57, "relaxation_energy_eV": 0.71, "mean_phonon_energy_meV": 23, "huang_rhys_factor": 30.5, "classical_barrier_to_nonradiative_capture_eV": 0.25, "emission_peak_if_radiative_eV": 0.85, "emission_width_at_300_K_eV": 0.47}}, "ground_state": {"method": "r²SCAN", "program": "our DFT code", "energy_above_hull_meV_per_atom": 86, "magnetic_order": "none"}, "notes_on_the_results": {"notes": ["Aligned by the mean electrostatic potential, HSE06's valence-band top lies 0.86 eV below r²SCAN's, and its conduction-band bottom 0.21 eV above r²SCAN's, whose gap is 0.68 eV with the supercell's settings. Unless it is said below, a deep level stays put while those edges move, so its depth changes by that edge's shift.", "The level (+1/−1) takes more than one electron at once (negative U), and there the charge 0 lies 0.14 eV higher by a hydrogen-like estimate.", "At a charge of −1, its 4 nearest O (at first 1.96 to 2.05 Å away) move by up to 0.2 Å outwards and 0.5 Å inwards, and two O have formed a bond of 1.40 Å. At a charge of +1, one O atom nearby moves 2.4 Å, into the empty site, and then has 2 O at 1.36 to 1.53 Å. At a charge of +2, with one unpaired electron and 63% of the atoms' spin on one O, one O atom nearby moves 2.3 Å, into the empty site, and then has 2 O at 1.33 to 1.57 Å.", "By these energies the crystal can't form from O₂ at 1000 K and 1 bar (−1.10 eV for O), so, of the growths that its competing phases allow, the one that needs the least of that gas is taken, whether or not it is the best. These energies put the crystal 80 meV per atom above its competing phases of other formulas, so it is taken as level with them, which narrows the chemical potentials' range or fixes them.", "At a charge of +2 the defect can capture an electron from the conduction-band bottom, which frees 1.57 eV. The atoms then move, by 4.8 amu^½ Å in mass-weighted distance, and give 0.71 eV to phonons, so the emission peaks at 0.85 eV. Of that relaxation, 0.03 eV is the correction for the cell's size, mostly for the ions' polarisation beyond it. The motion and its forces are only those within the cell. By the forces that set off that motion, the phonons' mean energy is 23 meV, and so the Huang–Rhys factor is 30. That makes the band 0.30 eV wide at half its height in the cold, and 0.47 eV at 300 K. The two states' parabolas cross 0.25 eV up, which is the classical barrier to capture without light. Any error in HSE06's gap passes into these energies. Stiff modes rule the phonons' mean energy, so the Huang–Rhys factor is a lower bound. In our tests in GaN, this method's emission peaks were 0.15 to 0.9 eV too low.", "At a charge of −1 or above, the vacancy's holes can bond the anions around it in many ways. So further starting structures brought those anions together, or moved one towards the empty site. The most promising new structures, if any, were also relaxed in r²SCAN, and count where it finds them clearly lower. A still lower one isn't ruled out. That near the valence-band top, and at so high a charge, (+2/+1) may not lie in the gap at all, given the error of the correction for the cell's size.", "With the Fermi level at the valence-band top, the formation energy is 2.36 eV at a charge of +3 and 9.10 eV at −3. By these runs those charges are never stable, and in a larger cell the defect may not keep them.", "No growth is in equilibrium with so unstable a crystal. Its own atoms' chemical potentials are on average 0.08 eV higher than those that are used, and one element's may be many times that, which would shift the formation energies, but not the levels.", "At a charge of −2, where it isn't stable, the last carriers may be the band's own, which only so small a cell holds near the defect. The level (+2/+1) lies inside r²SCAN's own valence band, and would leave the gap if it moved with that edge to HSE06's. Only the nearest neighbours are listed, so longer bonds may be left out."], "on_the_method": {"known_error": "This sort of defect wasn't checked systematically, but donors' levels deeper than 0.1 eV were 0.4 eV from measured ones on average, and anion vacancies' 0.6 eV; formation energies were 0.5 eV off for Schottky and Frenkel pairs, nearly all in halides, and a like calculation of neutral oxygen vacancies was 0.8 eV off."}}, "run_times": {"this_property": ["Our DFT code, r²SCAN single point (10 atoms, 81 k-points): 11 s on 4 vCPUs (AMD EPYC).", "Our DFT code, HSE06 single point with band energies (10 atoms, 192 k-points, bands at 5 k-points): 1.9 min on 16 vCPUs (AMD EPYC).", "Our DFT code, r²SCAN single point with band energies (10 atoms, 192 k-points, bands at 4 k-points): 13 s on 4 vCPUs (AMD EPYC).", "Our DFT code, r²SCAN DFPT Γ-point phonons, permittivity and Born charges with their ground state (10 atoms, 192 k-points, further k-points of its own for the field's response): 2.8 min on 4 vCPUs (Intel Xeon Platinum 8488C).", "pydefect, finite-size charge corrections, 62 runs: 2 to 3 s each on 4 vCPUs, summing to 2.2 min.", "Its runs, timed or not, include those on the perfect crystal, and any on an element, but not those behind its hull of competing phases."]}}